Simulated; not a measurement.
{"formula": "Co5Ga6", "space_group": "Immm", "property": "orbital make-up of the electronic states", "method": {"name": "r²SCAN, with Löwdin's projections of the states", "program": "our DFT code", "known_error": "In our tests on 61 crystals, our DFT code and VASP agreed within 0.05 eV on a centre and 1 point on a share nine times in ten, but another choice of orbitals often changes a share by 10 to 60% of itself, and typically moves a centre by 0.1 eV, or by 0.3 for an early metal's d and 0.7 for a metal's p."}, "notes": ["Our DFT code projects the states on free atoms' orbitals, made orthogonal by Löwdin's method, and our own script averages over energy, so counts and shares are approximate.", "A shell's centre is the mean energy of the middle 80% of its filled states, over all its element's atoms, and its marks are the means around their 10% and 90% points. Its count includes its share of the bonds, so a formally empty shell has one too.", "Energies are from the Fermi level, and states are counted down to −12 eV, or −17 for Ga 4s and Ga 4p. A shell may have gaps between its marks, so its centre is a mean and needn't be a level. Weight in a distant band can pull a mark far out, and the centre too.", "Densities of states are of both spins, and are converged to about 5%, except beside narrow peaks and in dips. Those at the Fermi level are averaged over about 0.1 eV, so beside a steep edge they take in its tail.", "The rest of the states lies in shells that aren't named, such as most elements' outer s, or in no orbital, as between the atoms. Most metals' empty p shells aren't projected on, so their neighbours' counts and shares take in part of that weight.", "The remaining notes are on the crystal's structure and ground state.", "r²SCAN puts the magnetic metals Cr, Fe and Co too low in energy beside many of their compounds, so one that has been made can seem unstable, most of all where that element is among its competing phases.", "r²SCAN can give a metal moments that are too large, or that the real one lacks, and can choose the wrong order."], "caution": "The crystal's structure or ground state is in some doubt; see the notes after the results.", "structure": {"cell": {"a": 4.039, "b": 5.594, "c": 12.073}, "sites": [["Co", "2a", 0, 0, 0], ["Co", "4i", 0, 0, 0.3277], ["Co", "4j", 0.5, 0, 0.1626], ["Ga", "4h", 0, 0.2353, 0.5], ["Ga", "8l", 0, 0.2575, 0.1622]], "relaxed_in": "r²SCAN", "starting_structure": "a calculated one from the Alexandria database"}, "values": {"filled_shells": {"Co 3d": {"electrons_per_atom": 8.0, "centre_eV": -1.84, "lower_mark_eV": -3.9, "upper_mark_eV": -0.7}, "Ga 4s": {"electrons_per_atom": 1.0, "centre_eV": -7.56, "lower_mark_eV": -10.7, "upper_mark_eV": -4.1}, "Ga 4p": {"electrons_per_atom": 2.3, "centre_eV": -4.47, "lower_mark_eV": -9.1, "upper_mark_eV": -1.4}}, "states_at_the_fermi_level_per_eV_per_atom": 0.4, "mean_states_per_eV_per_atom_in_ranges_from_the_fermi_level": {"−1.5 to 0 eV": 1.2, "−0.3 to 0 eV": 0.4, "0 to 0.3 eV": 0.39, "0 to 1.5 eV": 0.45}, "shares_at_the_fermi_level_percent": {"Co 3d": 72, "Ga 4p": 21, "Ga 4s": 2, "the rest": 5}, "states_at_the_fermi_level_per_eV_per_atom_of_its_element": {"Co 3d": 0.63, "Ga 4s": 0.014, "Ga 4p": 0.16}}, "ground_state": {"method": "r²SCAN", "program": "our DFT code", "energy_above_hull_meV_per_atom": 11, "magnetic_order": "antiferromagnetic"}, "notes_on_the_results": {"notes": ["Within 1.5 eV of the Fermi level the density of states, per eV and atom and averaged over about 0.1 eV, is highest (2.05) at −1.25 eV. It stays above half of that from −1.93 to −0.68 eV. Within 1.5 eV of the Fermi level it is lowest (0.32) at the upper end of that range.", "The remaining notes are on the crystal's structure and ground state.", "In its magnetic order, a distortion strains the crystal by up to 0.5% and shifts atoms by up to 0.01 Å, which is averaged out in the structure that is given."]}, "run_times": {"this_property": ["Our DFT code, r²SCAN single point with density of states (22 atoms, 245 k-points, 1,521-point k-mesh for the density of states, spin-polarised): 2.9 min on 16 vCPUs (AMD EPYC)."]}}